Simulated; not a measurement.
{"formula": "Li2Np2VS6", "space_group": "C2/m", "property": "magnetic ground state among collinear orders", "method": {"name": "r²SCAN", "program": "dft", "known_error": "On compounds of Ce, Yb and the actinides in our tests, it told rightly whether a magnet has a net moment or is an antiferromagnet in 29 of 41, and gave moments to 30 of 43 that have no magnetic order."}, "notes": ["The moments are spins alone, and a site's is that within a sphere whose radius is about 0.4 of its atom's shortest bond.", "A label such as S1 counts that element's sites, in the structure's order.", "The values with spin–orbit coupling rest on a further run, with no atom moved and the spins started along c. All the others leave it out. A small change in an actinide's spin doesn't show that the coupling matters little.", "A partly filled 5f shell has several states in r²SCAN, and a calculation can end in one that is up to 0.1 eV per atom above the lowest, with another gap and another ranking of the magnetic orders.", "The moments on neptunium are the spins alone, without the orbital moment, which opposes the spin and is usually as large or larger. The real moments on neptunium, and their order, may be quite different, or they may vanish.", "r²SCAN puts the filled 5f levels of neptunium too high and the empty ones too low, so the real gap may be much wider than r²SCAN's."], "caution": "Some of these results are doubtful; see the notes after them.", "structure": {"cell": {"a": 6.647, "b": 11.442, "c": 6.488, "beta": 108.26}, "sites": [["Li", "4g", 0, 0.1558, 0], ["Np", "4h", 0, 0.3354, 0.5], ["V", "2c", 0, 0, 0.5], ["S", "4i", 0.2322, 0, 0.2609], ["S", "8j", 0.2295, 0.1613, 0.738]], "relaxed_in": "r²SCAN", "starting_structure": "a calculated one from the Alexandria database"}, "values": {"magnetic_order": "ferromagnetic", "kind_of_order_is_decided_in_this_method": false, "net_moment_μB_per_formula_unit": 9.0, "magnetisation_T": 0.45, "site_moments_μB": {"Np": 3.09, "V": 2.18, "S1": -0.06, "S2": -0.07}, "with_spin_orbit": {"sizes_of_spin_moments_μB": {"Np": 2.92, "V": 2.19}, "net_spin_moment_μB_per_formula_unit": 8.73}, "without_it_on_the_same_k_points": {"sizes_of_spin_moments_μB": {"Np": 3.09, "V": 2.18}, "net_spin_moment_μB_per_formula_unit": 9.0}, "list_of_orders": [{"order": "parallel spins", "energy_meV_per_magnetic_atom": 0}, {"order": "spins opposed in none of the Np–Np pairs at 3.77 Å, none of the Np–V pairs at 3.82 Å, none at 3.84 Å and all of the Np–Np pairs at 6.49 Å", "energy_meV_per_magnetic_atom": 0.9}, {"order": "spins opposed in none of the Np–Np pairs at 3.77 Å, half of the Np–V pairs at 3.82 Å, none at 3.84 Å and half of the Np–Np pairs at 6.49 Å", "energy_meV_per_magnetic_atom": 24}, {"order": "spins opposed in all of the Np–Np pairs at 3.77 Å, half of the Np–V pairs at 3.82 Å, none at 3.84 Å and none of the Np–Np pairs at 6.49 Å", "energy_meV_per_magnetic_atom": 26}, {"order": "Np opposed to V (spins opposed in none of the Np–Np pairs at 3.77 Å, all of the Np–V pairs at 3.82 Å, all at 3.84 Å and none of the Np–Np pairs at 6.49 Å)", "energy_meV_per_magnetic_atom": 81}]}, "ground_state": {"method": "r²SCAN", "program": "dft", "energy_above_hull_meV_per_atom": 55}, "notes_on_the_results": {"notes": ["By their coarse meshes of k-points, the list's energies can be several meV off.", "The magnetic order is undecided, since the lowest states are too close to rank with confidence. One of them has opposed spins and no net moment, and the values are for another.", "This is the lowest state found from 14 collinear starts. The list's distances and energies, per Np or V atom, are from rougher runs with fewer k-points, on the structure relaxed from parallel spins. With the full k-points, and relaxed only where that promised a gain, the best other state lies 1.0 meV per Np or V atom higher. In the rougher runs, an opposed order at +0.9 meV per Np or V atom has a gap in r²SCAN that is 0.05 eV wider than parallel spins'. The list leaves out further states, from +27 up."]}}